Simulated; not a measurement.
{"formula": "Ba3WO6", "space_group": "R-3", "property": "surface energy and band edges", "of": {"face": "(1 0 -1 1)", "terminations": ["BaO2, with BaO at 1.32 Å beneath it as cut", "BaO2, with W at 0.44 Å beneath it as cut"]}, "method": {"name": "r²SCAN on a slab", "program": "dft"}, "notes": ["The cut breaks 11.6 Ba–O (2.63 to 2.75 Å) and 1.9 W–O (1.95 Å) bonds per nm², for the two new faces together.", "The slab's two sides differ, so its energy and stress are their means, and any pair of numbers is in the order of the terminations.", "The slab is bare and stoichiometric. A learned potential (PET-OMat) chose its cut.", "The values leave out spin–orbit coupling.", "The remaining notes are on the crystal's structure and ground state.", "In a wide-gap oxide of Ti, V, Nb, Ta, Mo or W, the gap in r²SCAN is typically 0 to 15% below the measured edge of absorption, by our tests."], "caution": "Some of these results are doubtful; see the notes after them.", "values": {"mean_surface_energy_J_per_m2": null, "ionisation_energy_eV": null, "electron_affinity_eV": null}, "structure": {"cell": {"a": 10.314, "c": 12.033}, "sites": [["Ba", "18f", 0.0392, 0.269, 0.2076], ["W", "3a", 0, 0, 0], ["W", "3b", 0, 0, 0.5], ["O", "18f", 0.0245, 0.1633, 0.9059], ["O", "18f", 0.0229, 0.1674, 0.4105]], "relaxed_in": "r²SCAN", "starting_structure": "a calculated one from the Alexandria database", "slab": {"atoms": 60, "thickness_A": 21.5, "surface_cell": {"a": 7.18, "b": 7.18, "gamma": 91.8}}}, "ground_state": {"method": "r²SCAN", "program": "dft", "energy_above_hull_meV_per_atom": 66, "magnetic_order": "none"}, "notes_on_the_results": {"notes": ["As cut, the slab has an electric field inside, from a polar cut or from charge that passes between its sides, and it wasn't relaxed. Another termination of this face needn't have one. Such a field tilts a slab's levels, and makes its energy depend on its thickness. So its figures are unreliable, and none is given as a value.", "The remaining notes are on the crystal's structure and ground state.", "The crystal lies 66 meV per atom above another structure of this formula, one built by analogy with a form of Sr₃WO₆, in space group P1."], "on_the_method": {"known_error": "None applies, since it gives no value."}}, "run_times": {"this_property": ["The learned potential PET-OMat, first guess at the structure, which DFT may not use (20 atoms): 13 s on 4 vCPUs (AMD EPYC).", "The learned potential PET-OMat, screening and relaxations of candidate slabs, 5 runs: from 2.9 min (at most 128 atoms, 1 face) to 15 min (at most 128 atoms, 13 faces) on 16 vCPUs, summing to 32 min.", "r²SCAN relaxation in a fixed cell, 6 runs (cell with vacuum): from 30 s (40 atoms, 6 k-points, 8 steps) to 3.9 min (100 atoms, 3 k-points, 12 steps) on 16 vCPUs, summing to 8.8 min.", "r²SCAN single point, 15 runs: from 11 s (40 atoms, 24 k-points) to 8.5 min (120 atoms, 32 k-points, cell with vacuum) on 16 vCPUs, summing to 21 min.", "r²SCAN single point, 4 runs (20 atoms): from 12 s (30 k-points) to 26 s (45 k-points) on 4 vCPUs, summing to 66 s.", "r²SCAN single point with band energies, 3 runs (cell with vacuum): from 77 s (60 atoms, 9 k-points, bands at 17 k-points) to 2.7 min (160 atoms, 3 k-points, bands at 11 k-points) on 16 vCPUs, summing to 5.9 min.", "r²SCAN single point with band energies (20 atoms, 3×3×3 k-mesh, bands at 1 k-point): 8 s on 4 vCPUs (AMD EPYC).", "HSE06 single point with band energies (20 atoms, 3×3×3 k-mesh, bands at 2 k-points): 27 s on 16 vCPUs (AMD EPYC).", "HSE06 single point, 2 runs (cell with vacuum): 1.8 min (60 atoms, 4 k-points) and 2.3 min (100 atoms, 2 k-points) on 16 vCPUs.", "Together these used 19 vCPU-hours.", "These runs were for 5 cuts of its faces together."]}}